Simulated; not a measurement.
{"formula": "BaAc2ZnO5", "space_group": "I4/mcm", "property": "band gap under pressure", "method": {"name": "r²SCAN, from cells of slightly less and more volume with the shape and atoms relaxed, at 0 K", "program": "dft", "known_error": "In our tests of r²SCAN on nine mostly stiff crystals without moments, the gap's dE/d ln V was on average 1.0 eV from the measured one and its dE/dP 7 meV per GPa, though a soft crystal's error per GPa can be many times that."}, "notes": ["The slopes leave out spin–orbit coupling, which can change them.", "The remaining notes are on the crystal's structure and ground state.", "The gap in r²SCAN is typically 20 to 30% too narrow, by our tests."], "caution": "Some of these results are doubtful; see the notes after them.", "values": {"gap_slope_with_pressure_meV_per_GPa": -2.5, "gap_slope_with_log_volume_eV": 0.27, "least_direct_gap_slope_with_log_volume_eV": -6.11, "hydrostatic_bulk_modulus_GPa": 108}, "structure": {"cell": {"a": 7.132, "c": 11.664}, "sites": [["Ba", "4a", 0, 0, 0.25], ["Zn", "4b", 0, 0.5, 0.25], ["Ac", "8h", 0.1738, 0.6738, 0], ["O", "4c", 0, 0, 0], ["O", "16l", 0.1437, 0.6437, 0.3635]], "relaxed_in": "r²SCAN", "starting_structure": "a calculated one from the Alexandria database"}, "ground_state": {"method": "r²SCAN", "program": "dft", "energy_above_hull_meV_per_atom": 0, "band_gap_eV": 3.96, "band_gap_with_spin_orbit_eV": 3.86, "magnetic_order": "none"}, "notes_on_the_results": {"notes": ["With 2% less and more volume (steps of 0.02 in ln V), and the shape and atoms relaxed, the pressure changes by +2.26 and −2.07 GPa, which is a bulk modulus of 108 GPa. Each 1% of volume changes a by 0.33% and c by 0.34%.", "The r²SCAN gap changes by −5 meV when squeezed and by +6 meV when stretched, so dE/d ln V is 0.27 eV and dE/dP is −2.5 meV per GPa.", "The least direct gap changes by +123 meV when squeezed and by −122 meV when stretched, so its dE/d ln V is −6.11 eV and its dE/dP is 56.4 meV per GPa.", "A slope of under 1 eV in the volume is within the method's error, so even its sign is unsure."]}, "run_times": {"this_property": ["r²SCAN relaxation in a fixed cell, 5 runs (18 atoms, 128 k-points): from 16 s (1 step) to 49 s (5 steps) on 16 vCPUs (Intel Xeon), summing to 3.0 min.", "r²SCAN single point with band energies, 3 runs (18 atoms, 32 k-points, bands at 32 k-points): 34 to 51 s each on 4 vCPUs (Intel Xeon), summing to 2.0 min.", "Together these used 56 vCPU-minutes."]}}